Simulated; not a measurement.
{"formula": "SrTiGe2O7", "space_group": "C2", "property": "large polarons", "method": {"name": "r²SCAN, by Fröhlich's model and Feynman's solution of it, from the band masses, the Born charges and the vibrations at Γ", "program": "dft", "known_error": "In our tests on six simple semiconductors and halides, the electrons' coupling lay within 20% of the value that follows from measurements in five (listed by Devreese, arXiv:cond-mat/0004497) and was half of it in CuCl (whose measured phonon we took from memory), and holes, edges of d or f bands and compounds of Pb, Bi or Po weren't tested."}, "notes": ["Masses are in electron masses, at the polar phonons' energy from each band edge, and α is the Fröhlich coupling. The model leaves out short-range forces, which can trap a carrier whatever its α.", "Here k is in the reciprocal vectors of the cell that is given.", "The remaining notes are on the crystal's structure and ground state.", "In a wide-gap oxide of Ti, V, Nb, Ta, Mo or W, the gap in r²SCAN is typically 0 to 15% below the measured edge of absorption, by our tests."], "values": {"electron_frohlich_coupling": null, "electron_polaron_binding_meV": null, "electron_polaron_mass_m_e": null, "hole_frohlich_coupling": 5.12, "hole_polaron_binding_meV": 382, "hole_polaron_mass_m_e": null, "mean_longitudinal_polar_phonon_meV": 68}, "structure": {"cell": {"a": 7.033, "b": 8.495, "c": 4.776, "beta": 98.83}, "sites": [["Sr", "2a", 0, 0, 0], ["Ti", "2a", 0, 0.5842, 0], ["Ge", "4c", 0.2214, 0.2637, 0.4328], ["O", "2b", 0, 0.1758, 0.5], ["O", "4c", 0.1222, 0.7705, 0.2539], ["O", "4c", 0.166, 0.4348, 0.2293], ["O", "4c", 0.2027, 0.6168, 0.7837]], "relaxed_in": "r²SCAN", "starting_structure": "a calculated one from the Alexandria database"}, "ground_state": {"method": "r²SCAN", "program": "dft", "energy_above_hull_meV_per_atom": 56, "magnetic_order": "none"}, "notes_on_the_results": {"notes": ["ε∞ is 3.94 and ε₀ is 16.7, and 1/ε∞ − 1/ε₀, as a mean over directions, is 0.194. The longitudinal polar modes that screen most lie between 39 and 109 meV.", "Electrons, at a point near k = (0.46, 0, −0.51): the conductivity mass is 7.3, and α uses ⟨√m⟩² = 5.7. Summed over the polar modes, α is 6.79, and with a mean phonon of 68 meV the length √(ħ/2mω) is 3.1 Å. The polaron is bound by 532 meV, and its mass is 130. With the band's anisotropy, the coupling adds to the polaron's mass, to first order, as α = 8.09 would in a round band. By direction and band, the masses run from about 2.7 to 17 or more, so one mass stands for them only roughly. The polaron's binding and mass are unsure, since so strongly coupled a carrier may well trap itself and hop, which a large polaron's model doesn't describe. Many carriers would lie further from the edge than the band was followed, so the conductivity mass and the polaron's mass are rough. None of these numbers for the electrons counts as a value, since in r²SCAN another valley at Γ, or a flat stretch of the band, lies within 0.05 eV of their edge, and the model leaves that out.", "Holes, at Γ: the conductivity mass is 3.3, and α uses ⟨√m⟩² = 3.3. Summed over the polar modes, α is 5.12, and with a mean phonon of 69 meV the length √(ħ/2mω) is 4.1 Å. The polaron is bound by 382 meV, and its mass is 19. With the band's anisotropy, the coupling adds to the polaron's mass, to first order, as α = 6.68 would in a round band. By direction and band, the masses run from about 1.0 to 8.1 or more, so one mass stands for them only roughly. The polaron's mass counts as no value, since at so strong a coupling it rises steeply with any error in α, and the carrier may trap itself. Another valley at a point near k = (0.66, 0, −0.31), 0.11 eV further from the gap, is left out.", "Each band within 0.12 eV of an edge is calculated out to 0.4 Å⁻¹ from it, and interpolated smoothly between the calculated directions. The conductivity mass is from the carriers' mean squared speed in those bands, by Boltzmann's weights. Their kT is set to two fifths of the phonons' energy, so that a parabolic band's current would be carried at that energy.", "For the coupling and the range of masses, a band is taken as a parabola in each direction, which understates α and the polaron's mass where it flattens further out. Where it doesn't reach the phonons' energy, the parabola is fitted where it comes nearest to that, and is rough. In the coupling, a split-off band counts by its Boltzmann factor at 300 K, or is left out if it's over 0.04 eV away and flat in some direction. A polaron's mass is the conductivity mass times the factor that Feynman's whole solution gives for the ellipsoid that best fits its band."]}, "run_times": {"this_property": ["r²SCAN DFPT Γ-point phonons, permittivity and Born charges with their ground state (11 atoms, 75 k-points, further k-points of its own for the field's response): 17 s on 16 vCPUs (AMD EPYC).", "r²SCAN single point with band energies (11 atoms, 75 k-points, bands at 196 k-points): 8 s on 16 vCPUs (AMD EPYC).", "r²SCAN single point with band energies, 7 runs (11 atoms, 75 k-points): from 14 s (bands at 5 k-points) to 37 s (bands at 105 k-points) on 4 vCPUs (Intel Xeon), summing to 2.5 min.", "Together these used 17 vCPU-minutes."]}}